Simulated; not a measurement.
{"formula": "Tm3Ir", "space_group": "Pnma", "property": "orbital make-up of the electronic states", "method": {"name": "r²SCAN, with Löwdin's projections of the states", "program": "our DFT code", "known_error": "In our tests on 61 crystals, our DFT code and VASP agreed within 0.05 eV on a centre and 1 point on a share nine times in ten, but another choice of orbitals often changes a share by 10 to 60% of itself, and typically moves a centre by 0.1 eV, or by 0.3 for an early metal's d and 0.7 for a metal's p."}, "notes": ["Our DFT code projects the states on free atoms' orbitals, made orthogonal by Löwdin's method, and our own script averages over energy, so counts and shares are approximate.", "A shell's centre is the mean energy of the middle 80% of its filled states, over all its element's atoms, and its marks are the means around their 10% and 90% points. Its count includes its share of the bonds, so a formally empty shell has one too.", "Energies are from the Fermi level, and states are counted down to −12 eV, or −17 for Tm 5d. A shell may have gaps between its marks, so its centre is a mean and needn't be a level. Weight in a distant band can pull a mark far out, and the centre too.", "Densities of states are of both spins, and are converged to about 5%, except beside narrow peaks and in dips. Those at the Fermi level are averaged over about 0.1 eV, so beside a steep edge they take in its tail.", "The rest of the states lies in shells that aren't named, such as most elements' outer s, or in no orbital, as between the atoms. Most metals' empty p shells aren't projected on, so their neighbours' counts and shares take in part of that weight.", "The d shell of Tm is wide enough to take in part of the neighbours' states, so its weight in the filled states and at the Fermi level can be too high.", "These states are calculated without spin–orbit coupling, which would split Ir 5d.", "The remaining notes are on the crystal's structure and ground state.", "Tm is calculated as trivalent, with its 4f electrons held in the core, so their moment and levels are left out. Its PAW file is pslibrary's, regenerated with an added f projector that was set by agreement with VASP.", "The ground state's values with spin–orbit coupling are our DFT code's without it, plus the changes that VASP finds in r²SCAN, since our DFT code can't add it with our PAW files that hold 4f electrons in the core."], "values": {"filled_shells": {"Tm 5d": {"electrons_per_atom": 2.0, "centre_eV": -2.01, "lower_mark_eV": -3.8, "upper_mark_eV": -0.3}, "Ir 5d": {"electrons_per_atom": 8.1, "centre_eV": -3.04, "lower_mark_eV": -3.6, "upper_mark_eV": -2.2}}, "states_at_the_fermi_level_per_eV_per_atom": null, "mean_states_per_eV_per_atom_in_ranges_from_the_fermi_level": {"−1.5 to 0 eV": 0.59, "−0.3 to 0 eV": 0.7, "0 to 0.3 eV": 0.9, "0 to 1.5 eV": 1.01}, "shares_at_the_fermi_level_percent": null, "states_at_the_fermi_level_per_eV_per_atom_of_its_element": null}, "structure": {"cell": {"a": 7.11, "b": 8.924, "c": 6.347}, "sites": [["Tm", "4c", 0.0357, 0.25, 0.1208], ["Tm", "8d", 0.1754, 0.061, 0.6777], ["Ir", "4c", 0.3889, 0.25, 0.9664]], "relaxed_in": "r²SCAN", "starting_structure": "a calculated one from the Materials Project"}, "ground_state": {"method": "r²SCAN", "program": "our DFT code", "energy_above_hull_meV_per_atom": 0, "magnetic_order_without_4f_moments": null}, "notes_on_the_results": {"notes": ["Within 1.5 eV of the Fermi level the density of states, per eV and atom and averaged over about 0.1 eV, is highest (1.28) at the upper end of that range. Within 1.5 eV of the Fermi level it is lowest (0.30) at −1.30 eV.", "The remaining notes are on the crystal's structure and ground state.", "Its lanthanide's own metal may have a lower magnetic order or stacking than we have counted, which could raise the energy above the hull slightly.", "In r²SCAN the crystal came out without moments, but a metal with much Tm can have a lower state with weak 5d moments, as the element has. Its formation energy, and any height above the hull, would then be slightly too high."]}, "run_times": {"this_property": ["Our DFT code, r²SCAN single point with density of states (16 atoms, 120 k-points, 880-point k-mesh for the density of states): 81 s on 16 vCPUs (AMD EPYC)."]}}